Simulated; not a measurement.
{"formula": "Ag2MnInS4", "space_group": "I-4", "property": "plasma frequency and Fermi velocity", "method": {"name": "r²SCAN", "program": "The DFT code and BoltzTraP2 26.3.1", "known_error": "In our tests on 28 metals, its plasma frequencies missed the measured ones by 13% in the median and were mostly too high, most of all in the magnets Fe and FeSn, at 1.7 and 2.6 times the measured."}, "notes": ["BoltzTraP2 interpolated the bands from 150 irreducible k-points. The sums over the Fermi surface are at 300 K, without spin–orbit coupling. The plasma frequency is Drude's, unscreened. All electrons are taken to have one mean free path λ, which isn't calculated. Correlations that make electrons heavier are left out.", "These are the figures of the magnetic order that is given, and can change much with that order.", "The remaining notes are on the crystal's structure and ground state.", "Without a U, r²SCAN can turn an insulating sulfide or selenide with moments into a metal, as r²SCAN did GaV₄S₈ in our tests, though most such metals had no gap in HSE06 either.", "r²SCAN can give a metal moments that are too large, or that the real one lacks, and can choose the wrong order."], "caution": "The crystal's structure or ground state is in some doubt; see the notes after the results.", "structure": {"cell": {"a": 5.762, "c": 11.118}, "sites": [["Ag", "2a", 0, 0, 0], ["Ag", "2c", 0, 0.5, 0.25], ["Mn", "2b", 0, 0, 0.5], ["In", "2d", 0, 0.5, 0.75], ["S", "8g", 0.2327, 0.2394, 0.6201]], "relaxed_in": "r²SCAN", "starting_structure": "a calculated one from the Alexandria database"}, "values": {"plasma_frequency_eV": 2.1, "rms_fermi_velocity_1e5_m_per_s": 2.81, "resistivity_times_mean_free_path_1e-16_ohm_m2": 36.6, "spin_polarisation_of_current_percent": 100}, "ground_state": {"method": "r²SCAN", "program": "dft", "energy_above_hull_meV_per_atom": 45, "magnetic_order": "ferromagnetic"}, "notes_on_the_results": {"notes": ["The resistivity times λ is 36.0 × 10⁻¹⁶ Ω m² in the ab plane and 37.8 along c, with a harmonic mean of 36.6.", "The mean plasma frequency is 2.10 eV for the majority spin and 0.00 eV for the minority spin, which add in squares. In these sums the two spins have 0.49 and 0.00 states per eV and atom. With one relaxation time, the current's spin polarisation is 100%, in favour of the majority spin.", "The remaining notes are on the crystal's structure and ground state.", "The Mn ions lie on a symmetry axis and, by a rough count from the net moment, may have their d level partly filled. Uniform strains that split it led to no clearly lower state, but no run started from a Jahn–Teller distortion that alternates from ion to ion. So r²SCAN could have missed a gap that needs such a distortion, or an order of the orbitals or charges."]}, "run_times": {"this_property": ["r²SCAN single point with band energies, 3 runs (8 atoms, 432 k-points, spin-polarised): from 21 s (bands at 67 k-points) to 42 s (bands at 320 k-points) on 16 vCPUs (AMD EPYC), summing to 87 s.", "BoltzTraP2, band interpolation and Boltzmann transport, 2 runs (8 atoms, 5 bands): 3 s (67 irreducible k-points) and 4 s (150 irreducible k-points) on 4 vCPUs (Intel Xeon).", "Together these used 24 vCPU-minutes."]}}